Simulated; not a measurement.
{"film": "amorphous In–Ga–Zn oxide (In:Ga:Zn = 2:1:2)", "defect": "one added H", "series": "Added H atoms in amorphous In–Ga–Zn oxide (In:Ga:Zn = 2:1:2), from site to site", "method": "Plane-wave PAW DFT in our DFT code, at the one k-point (¼, ¼, ¼) and at the film's own fixed lattice. r²SCAN found the structures, with the middle of a smooth cutoff at 330 eV in the searches and then at 540 eV. HSE06, DD-PBE0 and HISS are single points at those structures, at 510 eV. DD-PBE0 has 1/ε∞ = 0.265 of exact exchange, by the film's calculated ε∞, and HISS is a double range-separated hybrid. An even number of electrons was relaxed without spin, and then tested for a lower magnetic state in r²SCAN, but in the hybrids only at saddles with a narrow gap. \"HSE06, relaxed\" is no single point, but has each structure converged again in HSE06. At each charge DFT relaxed starting structures about the site, and for a full shell that stayed there a learned potential proposed more. The lowest form at the site was taken, which needn't be the lowest in the cell. Where hops were searched, it then settled, step by step, into any lower minimum that it reaches with its electrons kept, either over less than 0.2 eV or, if that minimum is no hop away, by a way no higher than its lowest hop. Values are for the settled form unless they say otherwise. H was searched throughout one sphere, of radius 3.5 Å about an O, so its forms lie at different places. At +1 it's a hydroxyl. At −1 it was searched as H⁻ on metal, and separately as a hydroxyl beside two electrons that metals trap within 4.2 Å of the H, and a level takes the lower of those in each method unless it says otherwise. That second search mostly began by drawing two metals together as the O between them made way. It had no learned potential, hops or settling, so how fast its form arises is unknown, and charge 0 wasn't started from it. A formation energy has the Fermi level at the conduction edge, counts O from ½O₂ and H from ½H₂ at rest, and has Kumagai and Oba's correction for a charge's images. A level (q/q′) is the Fermi level at which those charges tie. Levels are counted from the same method's conduction edge in the perfect cell, with its atoms at rest, so a negative one is in the gap and a positive one in the band. That edge is at Γ, from a 2×2×2 mesh. Electrons that spread over more than a quarter of the atoms are the band's, and give no value. Atoms' shares and charges, lengths and harmonic wavenumbers are r²SCAN's. A free energy adds the ideal gas and three modes for each atom that comes or goes, and no other change in the film's vibrations or edges. To see whether the glass itself had relaxed, each full shell's form was undone, with any missing O put back in the best of up to 25 holes. A form one hop away wasn't, and may include such a gain. It's the end of one of the lowest few hops, and others may end lower. In, Ga and Zn count as bonded to O within 2.65, 2.35 and 2.5 Å, and to H within 2.45, 2.2 and 2.25. A bond to O is broken or made if it passes that by 0.15 Å on both sides. Coordinates are in Å from the O, the vacant site, the H or the middle of two H.", "film's_making": "The film is modelled by 7 cubic, periodic and stoichiometric cells of 161 atoms, with no surface and no hydrogen of their own. A learned potential cooled each from a melt, at 10 K/ps from 1,900 to 700 K, at no pressure. 1 more of this film's cells was dropped for beginning to crystallise. r²SCAN relaxed the cells to zero pressure, though a cube keeps a shear stress of about 1 GPa, and aged them: it put a vacancy (neutral, and +2) or a proton at each O, or a hydride beside each metal atom, relaxed, undid that and relaxed again, and kept any form that was over 0.04 eV lower with no O–O or metal–metal bond. A wider search can still find lower ones. A sputtered or ALD film isn't made so, and its structure may differ.", "known_errors": "At 34 sites r²SCAN's search was repeated with twice the effort and another seed. Of their 60 forms, 49 kept their energy within 0.05 eV. Seven came out lower, by up to 0.4 eV (about 30% of r²SCAN's gap), and four higher, by up to 0.75. Forms in five compositions were relaxed again in cells eight times as large, in r²SCAN at the lower cutoff and with no new search. Some bare vacancies then gave their electrons to the band, and fell by 0.4 to 1.5 eV (30% of r²SCAN's gap or more), so the small cell can hold forms that a film wouldn't. They were all three neutral ones whose filled level lay within 0.3 eV of the conduction edge, three of 13 from there to 0.7, and seven of nine at +1 within 0.6, but none of 13 deeper forms. With electrons kept at the defect, 39 levels moved by 0.05 eV (root mean square; 4% of that gap), and 81 formation energies by 0.06, but 20 others, in which more than five atoms move over 0.5 Å, by 0.18 (15%). At the same structures, 16 r²SCAN levels differed in VASP by 0.04 eV, and 40 formation energies by 0.07 (root mean squares; 3 and 5% of the gap). From each method's conduction edge, 29 levels lay on average 0.57 eV higher in r²SCAN than in the RPA with G₀W₀'s edge, and 0.40 higher in HSE06 (19 and 14% of G₀W₀'s gap). DD-PBE0's and HISS's differed from the RPA's by 2 and 5% of it (root mean squares), though their gaps are 17% wider. Those tests were made before the hydroxyl was searched at −1. With about twice the starts its energy stayed within 0.05 eV at 17 of 24 sites, fell at six, by up to 0.3 eV (about 25% of r²SCAN's gap), and rose at one, by 0.4. A site then also starts from the whole cell's other minima, which lowered about one in eight, by a median of 0.3 eV and up to 1.2. Others may be missed by as much. In cells eight times as large, 20 forms with two electrons trapped beside one H were relaxed again too. Five of the nine whose filled level lay over r²SCAN's conduction edge or within 0.3 eV of it gave them to the band, but none of 11 deeper ones. With their electrons kept, their levels moved by 0.05 eV (root mean square; 3% of r²SCAN's gap). With the hydroxyl, 13 r²SCAN levels differed in VASP by 0.02 eV (2% of the gap), and 11 lay on average 0.57 eV over the RPA's, HSE06's 0.36 over, DD-PBE0's 0.04 under and HISS's 0.06 over (19, 12, 1 and 2% of G₀W₀'s gap). The correction for images puts its whole charge at the H, which by a model of two point charges lowers its level by about 0.02 eV.", "lab_check": "We found no measured thermodynamic level or formation energy of this defect in an amorphous film, so those and their trends with composition are unchecked. r²SCAN and HSE06 make H a shallow donor in crystalline ZnO, In₂O₃ and β-Ga₂O₃, as H or muonium is observed to be, while DD-PBE0 and HISS put its (+1/−1) level 0.3 eV under β-Ga₂O₃'s conduction edge. In dense amorphous InGaZnO₄ each method makes the lowest H⁺ stabler than the lowest H⁻ up to the conduction edge, in all eight cells, and in HSE06 no neutral atom was stable at any of 58 sites, as measured carriers and muons imply. A hydroxyl beside two trapped electrons, which was searched after that check, is stabler than the cell's lowest H⁺ at the edge in one of them in DD-PBE0 and HISS, and in none in r²SCAN or HSE06. With no bar set, H⁻'s filled level there (at the 50 or so sites where it stood out from the valence band) was on average 27% shallower in HSE06 than a measured state that grows with H but may be OH's, and 3 to 6% deeper in HISS and DD-PBE0. Five of hydrogen's harmonic wavenumbers in crystalline ZnO and In₂O₃ were 5.3% from measured ones in r²SCAN (root mean square, with the stretches' anharmonicity taken out), which just misses our bar of 5%. HSE06's gap of amorphous InGaZnO₄ is 21% under measured ones, and DD-PBE0's and HISS's are 8 to 9% over.", "cell": {"atoms": "In28 Ga14 Zn28 O91", "side_Å": 12.62, "film's_density_g/cm³": 6.03}, "site": "cell 3, site 116, an O that was chosen at random, apart from its cell's others", "cell's_gap_eV": {"r²SCAN": 1.2, "HSE06": 2.32, "DD-PBE0": 3.15, "HISS": 3.23, "HSE06, relaxed": 2.36}, "calculated_static_permittivity_in_the_correction": 13.2, "charges": [{"charge": "+1", "starting_structures": "53, of which 10 went to another place or bonding", "hydrogen_is": "a hydroxyl", "hydrogen": [{"nearest_O_Å": 1.02, "next_O_Å": 1.52, "between_those_O_Å": 2.54, "nearest_O's_metals": "Ga at 1.88 Å (4 O), Zn at 2.03 Å (4 O), Zn at 2.14 Å (6 O)", "Bader_charge_e": 0.63}], "from_the_chosen_site_Å": 2.82, "film's_change": {"furthest_move": "Ga by 0.91 Å", "move_over_0.5_Å": "1 Ga and 1 O", "bonds_broken": "1 Ga–O", "bonds_made": "1 Ga–O"}, "atoms_within_3.5_Å_xyz": "H 0.00 0.00 0.00; O -0.10 -0.36 -0.95; O 0.27 0.36 1.45; Ga 1.65 -0.92 -1.36; Ga -1.15 -0.71 1.92; Zn -0.84 0.86 -2.39; O 1.92 1.86 -0.55; In 0.62 2.48 1.04; O 2.68 -0.98 0.15; Zn -1.14 -1.98 -1.89; O -2.64 -1.08 0.90; In 1.80 -1.15 2.24; O -0.94 3.05 -0.42; O -0.20 -2.20 2.39; Ga -3.30 0.02 -0.48; O -2.67 1.23 -1.81", "H's_wavenumbers_cm⁻¹": [2633, 1214, 1117], "formation_energy_eV": {"r²SCAN": -0.96, "HSE06": -0.81, "DD-PBE0": -0.46, "HISS": -0.5, "HSE06, relaxed": -0.78}, "of_which_the_images'_correction_in_r²SCAN_eV": 0.1, "a_lower_form_one_hop_away": {"hop": "the proton moves to another O", "barrier_in_r²SCAN_eV": 0.83, "formation_energy_eV": {"r²SCAN": -1.13, "HSE06": -0.99, "DD-PBE0": -0.64, "HISS": -0.67, "HSE06, relaxed": -0.96}}}, {"charge": "0", "searched_without": "any start from the hydroxyl beside trapped electrons, which with one electron may be a form too, and the lowest", "starting_structures": "2, of which 2 gave electrons to the conduction band", "no_form": "r²SCAN found none here, and the hybrids weren't tried."}, {"charge": "−1", "searched_as": "H⁻ on metal", "starting_structures": "45, of which 9 went to another place or bonding and 10 gave electrons to the conduction band", "hydrogen_is": "H on metal", "hydrogen": [{"nearest_O_Å": 2.392, "its_metals": "Zn at 1.70 Å (3 O), In at 1.81 Å (5 O), In at 2.44 Å (5 O)", "Bader_charge_e": -0.44}], "from_the_chosen_site_Å": 2.43, "film's_change": {"furthest_move": "O by 1.61 Å", "move_over_0.5_Å": "2 O", "bonds_broken": "1 In–O and 2 Zn–O", "bonds_made": "2 In–O and 1 Zn–O"}, "atoms_within_3.5_Å_xyz": "H 0.00 0.00 0.00; Zn 0.98 0.99 0.97; In -0.56 -1.68 0.41; O -0.15 2.38 0.20; O 0.23 -1.50 -1.91; In 1.19 0.48 -2.08; O 2.45 1.01 -0.50; O -2.75 0.45 -0.32; O 1.41 -1.94 1.52; O -1.22 -1.32 2.33; O -0.62 1.37 -2.58; In -1.91 2.19 -1.04; O 1.07 0.66 2.88", "H's_wavenumbers_cm⁻¹": [1686, 1013, 625], "highest_filled_Kohn–Sham_level_with_over_8%_on_H,_where_near_or_over_the_valence_edge_eV": {"HSE06": -1.92, "DD-PBE0": -2.74, "HISS": -2.75, "HSE06, relaxed": -2.0}, "formation_energy_eV": {"r²SCAN": 1.51, "HSE06": 1.31, "DD-PBE0": 0.93, "HISS": 0.81, "HSE06, relaxed": 1.26}, "of_which_the_images'_correction_in_r²SCAN_eV": 0.11, "to_add_for_a_free_energy_eV": {"for its H, against 0.05 bar of H₂": {"100 °C": 0.32}}}, {"charge": "−1", "searched_as": "a hydroxyl beside two trapped electrons", "starting_structures": "101, of which 63 gave electrons to the conduction band, 13 went to another place or bonding and 2 trapped their charge elsewhere in the film", "hydrogen_is": "a hydroxyl", "hydrogen": [{"nearest_O_Å": 1.011, "next_O_Å": 1.46, "between_those_O_Å": 2.46, "nearest_O's_metals": "Zn at 1.90 Å (4 O), In at 2.10 Å (6 O)", "Bader_charge_e": 0.63}], "trapped_electrons": {"of_the_highest_filled_level": "In with 4 O has 21% (and gains 0.64 e), In with 4 O has 16% (and gains 0.51 e)", "closest_of_those_metals": "In–In at 2.81 Å, against 3.41 in the perfect film"}, "from_the_chosen_site_Å": 3.4, "film's_change": {"furthest_move": "O by 2.80 Å", "move_over_0.5_Å": "4 O and 2 Zn", "bonds_broken": "3 In–O and 4 Zn–O", "bonds_made": "2 In–O and 2 Zn–O"}, "atoms_within_3.5_Å_xyz": "H 0.00 0.00 0.00; O 0.50 -0.66 0.58; O -0.78 0.75 -0.98; Zn 2.14 -0.80 -0.37; Zn -0.80 2.26 0.18; In -2.38 -0.57 -0.71; O -0.17 1.85 1.93; In 0.47 -0.46 2.67; O -1.16 -2.41 -1.22; In -0.28 1.33 -2.96; O 2.01 -1.34 -2.32; In -0.14 -3.43 0.32; O 1.40 2.29 -2.24", "H's_wavenumbers_cm⁻¹": [2735, 1208, 1035], "trapped_electrons'_Kohn–Sham_level_eV": {"r²SCAN": -0.52, "HSE06": -1.16, "DD-PBE0": -1.94, "HISS": -1.75, "HSE06, relaxed": -1.26}, "formation_energy_eV": {"r²SCAN": 0.99, "HSE06": 0.71, "DD-PBE0": 0.33, "HISS": 0.19, "HSE06, relaxed": 0.68}, "of_which_the_images'_correction_in_r²SCAN_eV": 0.09, "relaxed_at_+1,_in_r²SCAN_at_the_lower_cutoff": {"over_the_form_given_at_+1_eV": 1.55, "film's_furthest_atom_from_its_first_place_Å": 2.7}}], "level_(+1/−1)_from_the_conduction_edge_eV": {"r²SCAN": 0.97, "HSE06": 0.76, "DD-PBE0": 0.39, "HISS": 0.34, "HSE06, relaxed": 0.73}, "that_level_with_each_form_at_−1_eV": {"searched as H⁻ on metal": {"r²SCAN": 1.24, "HSE06": 1.06, "DD-PBE0": 0.69, "HISS": 0.65, "HSE06, relaxed": 1.02}, "searched as a hydroxyl beside two trapped electrons": {"r²SCAN": 0.97, "HSE06": 0.76, "DD-PBE0": 0.39, "HISS": 0.34, "HSE06, relaxed": 0.73}}, "that_level_with_the_lower_forms_one_hop_away_eV": {"r²SCAN": 1.06, "HSE06": 0.85, "DD-PBE0": 0.48, "HISS": 0.43, "HSE06, relaxed": 0.82}, "stable_charge_at_the_conduction_edge,_before_any_hop": {"r²SCAN": "+1", "HSE06": "+1", "DD-PBE0": "+1", "HISS": "+1", "HSE06, relaxed": "+1"}, "those_methods_agree_on_it": true, "notes": ["In the second form at −1, the film doesn't go back once the defect is undone, but in r²SCAN stays 1.55 eV over where it began."], "note_on_the_runs": "A run of rough relaxations has up to four, with the time of all and the steps of the longest.", "run_times": ["rough r²SCAN relaxations of a search, in our DFT code, 32 runs (161 to 162 atoms): 42 to 611 s each on 8 vCPUs (AMD EPYC).", "relaxations with a learned potential, and not DFT, 2 runs (162 atoms): 4 to 7 s each on one shared H100.", "r²SCAN relaxation and single point, in our DFT code, 7 runs (161 to 162 atoms): 209 to 628 s each on 8 vCPUs (AMD EPYC, Intel Xeon).", "single points in HSE06, DD-PBE0, HISS, with the search for lower states, in our DFT code, 3 runs (161 to 162 atoms): 36 to 58 s each on one H200.", "HSE06 relaxation and single point, in our DFT code, 3 runs (161 to 162 atoms): 19 to 29 s each on one H200.", "r²SCAN force constants by finite differences, in our DFT code, 3 runs (162 atoms): 211 to 927 s each on 8 vCPUs (AMD EPYC, Intel Xeon).", "the molecule H₂ in each method, in our DFT code (2 atoms): 104 s on one H200.", "rough r²SCAN relaxations of a search, in our DFT code, 28 runs (161 to 162 atoms): 174 to 2,543 s each on 4 vCPUs (AMD EPYC, Intel Xeon).", "single points in HSE06, DD-PBE0, HISS, with the search for lower states, in our DFT code (162 atoms): 43 s on one H100.", "HSE06 relaxation and single point, in our DFT code (162 atoms): 26 s on one H100.", "single points in r²SCAN, HSE06, DD-PBE0, HISS, with the search for lower states, in our DFT code (161 atoms): 119 s on one H200.", "single points in HSE06, with the search for lower states, in our DFT code (161 atoms): 34 s on one H200."]}